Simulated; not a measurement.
{"formula": "CaTi(PO4)2", "space_group": "C2/c", "property": "spin–orbit splittings at the band edges", "method": {"name": "r²SCAN with spin–orbit coupling", "program": "dft", "known_error": "In our tests on 11 semiconductors with no atom heavier than tellurium, r²SCAN's split-off energies were typically 5% under the measured ones (in Carrier and Wei, arXiv:cond-mat/0403409), while its gaps are usually too narrow, and its spin splittings have had only one test against measurement (Sakano et al., arXiv:1205.3005)."}, "notes": ["The bands, and so the gap, were made self-consistent with spin–orbit coupling, with no atom moved.", "The crystal has an inversion, which with time reversal keeps every level twofold, so no band's spins are split.", "Coordinates of k are in the reciprocal axes of the conventional cell.", "The remaining notes are on the crystal's structure and ground state.", "In a wide-gap oxide of Ti, V, Nb, Ta, Mo or W, the gap in r²SCAN is typically 0 to 15% below the measured edge of absorption, by our tests."], "structure": {"cell": {"a": 15.896, "b": 5.19, "c": 7.981, "beta": 117.79}, "sites": [["Ca", "4e", 0, 0.6664, 0.25], ["Ti", "4c", 0.25, 0.25, 0], ["P", "8f", 0.1371, 0.2339, 0.2511], ["O", "8f", 0.0405, 0.2819, 0.0874], ["O", "8f", 0.1385, 0.0269, 0.8477], ["O", "8f", 0.16, 0.4576, 0.3968], ["O", "8f", 0.2181, 0.2265, 0.1979]], "relaxed_in": "r²SCAN", "starting_structure": "a guess, made by putting other elements into another crystal's structure, and relaxing or resizing it with learned potentials"}, "values": {"r²SCAN_gap_without_the_coupling_eV": 3.07, "r²SCAN_gap_with_the_coupling_eV": 3.07, "valence_top_at": "zone-boundary point k = (1, 0, 0)", "conduction_bottom_at": "Γ", "valence_spin_splitting_meV": 0, "valence_spin_splitting_coefficient_α_eV_Å": 0, "conduction_spin_splitting_meV": 0, "conduction_spin_splitting_coefficient_α_eV_Å": 0}, "ground_state": {"method": "r²SCAN", "program": "dft", "energy_above_hull_meV_per_atom": 5, "magnetic_order": "none"}, "notes_on_the_results": {"notes": ["Without the coupling, neither edge is a threefold level that lies clear of the other bands, so no split-off energy is given."]}, "run_times": {"this_property": ["r²SCAN+SOC single point with band energies (24 atoms, 36 k-points, with a search for the band edges over many further k-points): 18 s on 16 vCPUs (AMD EPYC)."]}}